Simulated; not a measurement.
{"formula": "Ag2InGaO4", "space_group": "P-3m1", "property": "electronic permittivity and Born charges", "method": {"name": "HSE06 perturbation theory, with the ions held, on the structure from r²SCAN", "program": "dft", "known_error": "In our tests of HSE06 on 19 crystals without moments, the electronic permittivity was typically 2% from the measured one, and at worst 35% too low."}, "notes": ["The indices and the reflectance, at normal incidence, hold well below the gap and above the vibrations, and the polarisability is by Clausius and Mossotti's relation. A single permittivity is a mean over directions, and the single index and the reflectance follow from the mean electronic permittivity. The principal indices are listed lowest first, and the birefringence is their spread.", "Tensors have x along a and y in the plane of a and b, and a Born tensor is that of the atom at its site's listed position, with a row for each direction of the field. An element's sites are numbered in the structure's order.", "The structure's stability wasn't tested in HSE06.", "The remaining notes are on the crystal's structure and ground state.", "r²SCAN puts Cu's and Ag's filled d levels too high, so such a compound's gap is typically 0.8 to 1.5 eV too narrow, and can close."], "caution": "Some of these results are doubtful; see the notes after them.", "structure": {"cell": {"a": 3.129, "c": 12.581}, "sites": [["Ag", "2d", "1/3", "2/3", 0.2575], ["In", "1a", 0, 0, 0], ["Ga", "1b", 0, 0, 0.5], ["O", "2d", "1/3", "2/3", 0.0915], ["O", "2d", "1/3", "2/3", 0.4242]], "relaxed_in": "r²SCAN", "starting_structure": "a calculated one from the Open Quantum Materials Database"}, "values": {"electronic_permittivity": 4.85, "refractive_index": 2.2, "principal_refractive_indices": [2.157, 2.226, 2.226], "birefringence": 0.07, "reflectance_below_the_gap": 0.141, "electronic_polarisability_Å3_per_formula_unit": 14.3, "electronic_permittivity_tensor": [[4.96, 0, 0], [0, 4.96, 0], [0, 0, 4.65]], "born_charges_e": [{"site": "Ag", "mean": 1.1, "tensor": [[0.66, 0, 0], [0, 0.66, 0], [0, 0, 1.97]]}, {"site": "In", "mean": 3.2, "tensor": [[3.4, 0, 0], [0, 3.4, 0], [0, 0, 2.79]]}, {"site": "Ga", "mean": 3.32, "tensor": [[3.62, 0, 0], [0, 3.62, 0], [0, 0, 2.73]]}, {"site": "O1", "mean": -2.16, "tensor": [[-2.03, 0, 0], [0, -2.03, 0], [0, 0, -2.43]]}, {"site": "O2", "mean": -2.19, "tensor": [[-2.14, 0, 0], [0, -2.14, 0], [0, 0, -2.3]]}]}, "ground_state": {"method": "r²SCAN", "program": "dft", "energy_above_hull_meV_per_atom": 49, "magnetic_order": "none"}, "notes_on_the_results": {"notes": ["Where the gap without exact exchange is narrow or closed, as it is here, HSE06's electronic permittivity can be far off."]}, "run_times": {"this_property": ["HSE06 single point (8 atoms, 72 k-points): 10 s on 16 vCPUs (AMD EPYC).", "HSE06 DFPT permittivity and Born charges with their ground state (8 atoms, 72 k-points, 72-point k-mesh for the field's response in a reduced basis, 784-point k-mesh for the sum of the electric susceptibility, 16-point k-mesh for the exact exchange in that response): 9.0 min on 16 vCPUs (AMD EPYC).", "Together these used 2.5 vCPU-hours."]}}